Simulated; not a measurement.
{"formula": "Ag2MgGeO4", "space_group": "I-4", "property": "point defect", "of": {"defect": "Mg on Ag's site", "site": ["Ag", "2a", 0, 0, 0]}, "method": {"name": "r²SCAN supercell at one k-point, searched from several starting structures in PBEsol, relaxed in VASP, given its energies by single points in our DFT code, corrected for its size, and set against HSE06's band edges", "program": "VASP 6.6.1 for the supercells' structures, with our DFT code for their energies, our DFT code for the band edges and the permittivity, and pydefect 0.10.1 for the correction", "known_error": "This sort of defect wasn't checked systematically, but donors' levels deeper than 0.1 eV were 0.4 eV from measured ones on average, and anion vacancies' 0.6 eV; formation energies were 0.5 eV off for Schottky and Frenkel pairs, nearly all in halides, and a like calculation of neutral oxygen vacancies was 0.8 eV off. All those tests but the oxygen vacancies' had VASP's energies for the supercells, and not our DFT code's. The cells weren't relaxed again in our DFT code, which would usually change the energies only slightly."}, "notes": ["Charges from +1 to −1 were calculated, in a supercell of 64 atoms whose images lie 10.1 Å apart. There, at one mean-value k-point, away from Γ, VASP relaxed eleven defect structures with PBEsol, and then, with r²SCAN, the best at each charge that the defect held. A relaxation stops, often at its first step in the second functional, once it is predicted to gain under 4 meV more in the first or 8 meV in the second, and that gain is counted. One that runs out of steps may have up to 50 meV left. The size correction (after Kumagai and Oba) uses a static permittivity of 8.4 to 12.4 by axis. Of two sites it is on the one that is lowest at a charge of +1, by 0.37 eV in PBEsol. Its other charges were started only there, and on another site its levels may differ.", "Only the nearest neighbours are listed, so longer bonds may be left out.", "The remaining notes are on the crystal's structure and ground state.", "r²SCAN puts Cu's and Ag's filled d levels too high, so such a compound's gap is typically 0.8 to 1.5 eV too narrow, and can close."], "caution": "Some of these results are doubtful; see the notes after them.", "values": {"host_band_gap_eV": 1.98, "stable_charges": [1, 0], "further_charges_may_be_stable": true, "transition_levels": [{"charges": "+1/0", "above_valence_band_eV": 1.93, "below_conduction_band_eV": 0.05, "kind": "shallow donor"}], "formation_energy_with_fermi_level_at_valence_band_top_eV": {"+1": -0.47, "0": 1.46}, "formation_energy_with_fermi_level_in_mid_gap_eV": 0.52, "growth_for_these_energies": {"chemical_potentials_from_elements_at_0_K_eV": {"Mg": -5.88, "Ag": -0.06}, "in_equilibrium_with": ["the phases into which the crystal would decompose, in its place", "solid Ag₄GeO₄ (structure by analogy)", "solid Mg₂GeO₄ from the Materials Project", "solid Ag₅GeO₄ from the Materials Project", "solid MgGeO₃ from the Materials Project"]}}, "structure": {"cell": {"a": 5.054, "c": 8.599}, "sites": [["Ag", "2a", 0, 0, 0], ["Ag", "2c", 0, 0.5, 0.25], ["Mg", "2b", 0, 0, 0.5], ["Ge", "2d", 0, 0.5, 0.75], ["O", "8g", 0.1624, 0.2665, 0.6324]], "relaxed_in": "r²SCAN", "starting_structure": "a calculated one from the Alexandria database"}, "ground_state": {"method": "r²SCAN", "program": "our DFT code", "energy_above_hull_meV_per_atom": 42, "magnetic_order": "none"}, "notes_on_the_results": {"notes": ["Aligned by the mean electrostatic potential, HSE06's valence-band top lies 0.87 eV below r²SCAN's, and its conduction-band bottom 0.34 eV above r²SCAN's, whose gap is 0.78 eV with the supercell's settings. Unless it is said below, a deep level stays put while those edges move, so its depth changes by that edge's shift.", "The formation energies and levels are from single points in our DFT code with r²SCAN, at the same k-point, on the structures that VASP relaxed: the perfect cell's and the defect's at a charge of +1. The elements' energies are our DFT code's too, as the chemical potentials are. The structures, the spins, the orbitals that decide which states count and the band masses are VASP's. So are r²SCAN's own gap and band edges above.", "The level (+1/0) is shallow: no deeper state of its electron was found by a search that began in PBEsol, and a hydrogen-like model with a calculated band mass of 0.31 free-electron masses binds it by roughly 0.047 eV.", "At a charge of +1, it has 4 O at 2.04 Å, where Ag had 4 O at 2.37 Å.", "By these energies the crystal can't form from O₂ at 1000 K and 1 bar (−1.10 eV for O), so, of the growths that its competing phases allow, the one that needs the least of that gas is taken, whether or not it is the best. These energies put the crystal 42 meV per atom above its competing phases of other formulas, so it is taken as level with them, which narrows the chemical potentials' range or fixes them.", "At a charge of −1 the extra electrons spread widely from each of the search's usual starting structures that settled in PBEsol, whose conduction band lies too low. So four distorted starting structures were relaxed again at a k-point where that band lies 0.96 eV higher. None gave a settled structure with those electrons localised in the gap. A DX centre isn't ruled out.", "With the Fermi level less than 0.47 eV above the valence-band top its energy is below zero, so it would form until it had pushed the Fermi level back."]}, "run_times": {"this_property": ["Our DFT code, r²SCAN single point, 3 runs: from 3 s (8 atoms, 75 k-points) to 26 s (64 atoms, 1 k-point) on 4 vCPUs, summing to 46 s.", "Our DFT code, HSE06 single point with band energies (8 atoms, 128 k-points, bands at 1 k-point): 35 s on 16 vCPUs (Intel Xeon).", "Our DFT code, r²SCAN single point with band energies (8 atoms, 6×6×6 k-mesh, bands at 4 k-points): 6 s on 4 vCPUs (Intel Xeon 6975P-C).", "Our DFT code, r²SCAN DFPT Γ-point phonons, permittivity and Born charges with their ground state (8 atoms, 6×6×6 k-mesh, further k-points of its own for the field's response): 1.9 min on 4 vCPUs (AMD EPYC 9R45).", "pydefect, finite-size charge corrections, 10 runs: 2 to 3 s each on 4 vCPUs (AMD EPYC), summing to 23 s.", "Its runs, timed or not, include those on the perfect crystal, and any on an element, but not those behind its hull of competing phases."]}}